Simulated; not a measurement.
{"formula": "UPd2Si2", "space_group": "I4/mmm", "property": "electric field gradients and quadrupole couplings", "method": {"name": "r²SCAN", "program": "our DFT code", "known_error": "In our tests on 74 crystals, none a known magnet or with a U, 83 quadrupole couplings lay typically 10% from the measured ones, but small ones can be far off, and in four salts with nearly degenerate d orbitals Fe's Mössbauer splittings were mostly 1.6 to 3 times too large."}, "notes": ["The gradients are for atoms at rest. Vzz is the tensor's principal value of largest size. A coupling is the size of eQVzz/h, for the isotope's tabulated quadrupole moment Q (Stone, IAEA, INDC(NDS)-0833, 2021).", "Spin–orbit coupling is left out, which can move the gradients at and beside U. In our tests it moved some heavy elements' by next to nothing, and Bi's in Bi₂Se₃ by over half.", "The gradient at Pd is what is left of large parts that cancel. In our repeats of gradients over 0.3 × 10²¹ V/m² that passed our other checks, our DFT code's and VASP's sizes differed by over a quarter at 3 of 36 sites of Pd and 12 of 55 of Pt.", "The gradients are those of the magnetic state, whose order, uneven filling of the orbitals or slight distortion can give a site a gradient or an asymmetry that the structure's symmetry forbids. Where it makes a site's atoms differ, the largest is given. An NQR line leaves out the hyperfine field of that order, which would split it.", "The remaining notes are on the crystal's structure and ground state.", "A partly filled 5f shell has several states in r²SCAN, and a calculation can end in one that is up to 0.1 eV per atom above the lowest, with another gap and another ranking of the magnetic orders. In our tests, r²SCAN's volumes for metals with moments on uranium ran from 4% too small to 7% too large.", "DFT can miss strong correlation in the 5f bands of uranium, so the real states at the Fermi level may be quite different.", "r²SCAN can give a metal moments that are too large, or that the real one lacks, and can choose the wrong order."], "caution": "Some of these results are doubtful; see the notes after them.", "values": {"sites": {"U": {"Vzz_1e21_V_per_m2": null}, "Pd": {"Vzz_1e21_V_per_m2": 0.49, "asymmetry": 0.69, "Vzz_axis": "at right angles to c", "isotope": "105Pd", "quadrupole_coupling_size_MHz": 7.75, "highest_NQR_line_MHz": 2.16}, "Si": {"Vzz_1e21_V_per_m2": 1.13, "asymmetry": 0.27}}}, "structure": {"cell": {"a": 4.096, "c": 10.255}, "sites": [["U", "2a", 0, 0, 0], ["Pd", "4d", 0, 0.5, 0.25], ["Si", "4e", 0, 0, 0.3862]], "relaxed_in": "r²SCAN", "starting_structure": "a calculated one from the Materials Project"}, "ground_state": {"method": "r²SCAN", "program": "our DFT code", "energy_above_hull_meV_per_atom": 0, "magnetic_order": "antiferromagnetic"}, "notes_on_the_results": {"notes": ["In 10²¹ V/m², Vzz comes out as +9.69 (asymmetry 0.21) at U. That isn't given as a value, since the f shell may be partly filled, and this calculation can't be relied on for which of its orbitals are filled.", "By Löwdin's projections, Pd's d orbitals hold 9.25 electrons, and dxy + dx²−y² − (dxz + dyz)/2 − dz² is −0.02, with z along the axis of Vzz. These counts move charge from anions to cations, so they compare only between sites with like neighbours, and to about 0.03 electron. A positive imbalance makes Vzz more positive, but uneven p orbitals, which aren't counted, often outweigh it.", "At Si, a coarser mesh of k-points may change the gradient by up to a quarter, or by 0.04 × 10²¹ V/m² where it is small.", "The remaining notes are on the crystal's structure and ground state.", "The ground state's moments on uranium are the spins alone, without the orbital moments that spin–orbit coupling brings. The real moments on uranium, and their order, may be quite different, and in many such metals they vanish.", "In its magnetic order, a distortion strains the crystal by up to 0.7%, which is averaged out in the structure that is given."]}, "run_times": {"this_property": ["Our DFT code, r²SCAN single point with electric field gradients, 2 runs (10 atoms, spin-polarised): 90 s (1,152 k-points) and 2.9 min (2,304 k-points) on 16 vCPUs (AMD EPYC).", "Our DFT code, r²SCAN single point (10 atoms, 525 k-points, spin-polarised): 45 s on 16 vCPUs (AMD EPYC).", "Together these used 82 vCPU-minutes."]}}